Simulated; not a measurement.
{"formula": "TaMn2", "space_group": "P6_3/mmc", "property": "surface energy and work function", "of": {"face": "(1 0 -1 0)", "termination": "half a plane of Mn, with 2 Mn at 0.76 Å and 2 Ta at 1.35 Å beneath it as cut"}, "method": {"name": "r²SCAN on a slab", "program": "dft", "known_error": "In our r²SCAN tests on four faces of Fe and Ni, work functions were 0.25 to 1.0 eV too low, and Fe's mean surface energy matched measurement; other magnets' are untested."}, "notes": ["The slab was started in the crystal's magnetic order, and no other was tried at the face.", "The surface stress is rough: in our test on one face of a metal, it went from 0.8 to 1.9 N/m with the mesh and the thickness.", "The moments are sizes, for each element's outermost atoms, however deep those lie. Each is within a sphere whose radius is about 0.4 of its atom's shortest bond, so a change in that bond at the face changes the value by that alone.", "The cut leaves half of one plane on each side, and a face that ends in a whole plane can have very different values.", "The cut breaks 34.9 Ta–Mn (2.85 to 2.95 Å), 24.9 Mn–Mn (2.48 to 2.57 Å) and 5.0 Ta–Ta (2.92 Å) bonds per nm², for the two new faces together.", "The slab is bare and stoichiometric. A learned potential (PET-OMat) chose its cut and starting positions, from which r²SCAN relaxed it. A reconstruction may have been missed, and no other thickness was tried.", "The values leave out spin–orbit coupling.", "The remaining notes are on the crystal's structure and ground state.", "A non-collinear magnetic order, of which none was calculated, may be lower.", "r²SCAN can give a metal moments that are too large, or that the real one lacks, and can choose the wrong order."], "caution": "The crystal's structure or ground state is in some doubt; see the notes after the results.", "values": {"surface_energy_J_per_m2": 2.68, "work_function_eV": 4.17, "tensile_surface_stress_averaged_over_directions_N_per_m": 2.2, "outer_atoms_move_out_from_slab_middle_A": {"Mn": 0.06}, "moment_within_spheres_of_topmost_atoms_μB": {"Mn": 3.9}, "their_moment_within_spheres_in_the_crystal_μB": {"Mn": 2.65}}, "structure": {"cell": {"a": 4.972, "c": 7.988}, "sites": [["Ta", "4f", "1/3", "2/3", 0.0683], ["Mn", "2a", 0, 0, 0], ["Mn", "6h", 0.8284, 0.6568, 0.25]], "relaxed_in": "r²SCAN", "starting_structure": "a calculated one from the Materials Project", "slab": {"atoms": 96, "thickness_A": 17.0, "surface_cell": {"a": 7.99, "b": 10.05, "gamma": 90.0}}}, "ground_state": {"method": "r²SCAN", "program": "dft", "energy_above_hull_meV_per_atom": 0, "magnetic_order": "antiferromagnetic"}, "notes_on_the_results": {"notes": ["Another cut of this face gives 2.53 J/m².", "The remaining notes are on the crystal's structure and ground state.", "In its magnetic order, a distortion strains the crystal by up to 1.1% and shifts atoms by up to 0.06 Å, which is averaged out in the structure that is given."]}, "run_times": {"this_property": ["The learned potential PET-OMat, first guess at the structure, which DFT may not use (24 atoms): 12 s on 4 vCPUs (AMD EPYC).", "The learned potential PET-OMat, screening and relaxations of candidate slabs, 4 runs (at most 96 atoms): from 53 s (1 face) to 3.3 min (7 faces) on 16 vCPUs (Intel Xeon), summing to 6.8 min.", "r²SCAN relaxation in a fixed cell, 5 runs (spin-polarised, cell with vacuum): from 3.3 min (48 atoms, 40 k-points, 6 steps) to 12 min (72 atoms, 16 k-points, 7 steps) on 16 vCPUs (Intel Xeon), summing to 40 min.", "r²SCAN single point, 9 runs (spin-polarised): from 50 s (24 atoms, 616 k-points) to 12 min (72 atoms, 36 k-points, cell with vacuum) on 16 vCPUs (Intel Xeon), summing to 35 min.", "Together these used 22 vCPU-hours.", "These runs were for 5 cuts of its faces together."]}}